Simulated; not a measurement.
{"formula": "MnIr", "space_group": "P4/mmm", "property": "lattice thermal conductivity", "of": {"temperature_K": 300}, "method": {"name": "the phonons' Boltzmann equation with three-phonon, four-phonon and isotope scattering but none by electrons or spins, and wave-like tunnelling between branches, on forces from r²SCAN", "program": "The DFT code, phono3py 4.13 and FourPhonon 1.3, with our own scripts for the force constants", "known_error": "In our test on six metals, against the lattice's part in published calculations that have the electrons' scattering, three came within 15% and three were about 2 to 4 times too high, and four carbides and nitrides that we checked for their high values were 4 to 9 times too high."}, "notes": ["The conductivity is a mean over directions, for the perfect lattice as it is at 0 K, whether or not that survives to this temperature.", "The force constants were fitted to the forces in 78 randomly displaced supercells, without the long-range forces of Born charges, which need a gap.", "The forces are those of its antiferromagnetic order at 0 K. Heat that the spins carry is left out, and so is their scattering of phonons.", "In r²SCAN the crystal has no gap, or one of under 0.1 eV. Heat that electrons carry, which is most of a good metal's, is left out, and so is their scattering of phonons. In our test, InAs, InSb and black phosphorus, whose calculated gaps are under 0.1 eV, came within 13% of their measured conductivities. Cu, TiC and θ-TaN came within 15% of the lattice's part in published calculations that have that scattering, but W was 4 times as high. Al was about 2 to 3.5 times as high as published even without it.", "The strongest bonds set the cubic forces' share, which says little of a loosely held atom.", "The carriers' medians are weighted by the heat that each mode carries, and that of the free path needn't be the product of the other two. These medians follow whichever modes still carry the heat, so more scattering can raise them.", "Branches are counted from the lowest at each wavevector.", "The phonons' mesh has 11,875 wavevectors, and a listed mode's share of the heat is that of all its equivalent wavevectors together. The modes nearest Γ also stand for the longer waves that the mesh misses, so their shares, and those of the lowest frequencies, depend on the mesh.", "The grains' walls are taken to scatter every phonon.", "The heat capacity and the diffusivity too are the vibrations' alone.", "The supercells' electrons are smeared by 0.2 eV, which weakens any anomaly that comes from the Fermi surface.", "Wavevectors q are in the reciprocal axes of the conventional cell.", "The values leave out spin–orbit coupling.", "The remaining notes are on the crystal's structure and ground state.", "r²SCAN can give a metal moments that are too large, or that the real one lacks, and can choose the wrong order.", "r²SCAN's large moments on Mn made several metals' volumes over 5% too large in our tests."], "caution": "Some of these results are doubtful; see the notes after them.", "values": {"conductivity_W_per_m_K": 17, "conductivity_by_axis_W_per_m_K": {"a": 19, "b": 19, "c": 15}, "isotopically_pure_conductivity_W_per_m_K": 17, "conductivity_in_100_nm_grains_W_per_m_K": 11, "lattice_thermal_diffusivity_mm2_per_s": 6.1, "isochoric_heat_capacity_MJ_per_m3_K": 2.86, "heat_carriers": {"median_free_path_nm": 49, "median_speed_km_per_s": 2.4, "median_lifetime_ps": 18, "percent_of_heat_capacity_that_carries_half_the_heat": 2.8}, "frequency_below_which_heat_is_carried_cm-1": {"50%": 82, "90%": 154}, "percent_of_heat_by_frequency_cm-1": {"0 to 25": 11, "25 to 50": 12, "50 to 75": 18, "75 to 100": 27, "100 to 125": 13, "125 to 150": 7, "150 to 175": 3, "175 to 200": 1, "200 to 225": 4, "over 225": 3}, "percent_of_heat_by_branch": {"1": 34, "2": 21, "3": 37, "4": 5, "5": 2, "6": 1}, "modes_that_carry_the_most_heat": [{"branch": 3, "at": "q = (0, 0, 1/19)", "equivalent_wavevectors": 2, "frequency_cm-1": 22, "speed_km_per_s": 4.4, "lifetime_ps": 960, "percent_of_heat": 5.5}, {"branch": 3, "at": "q = (1/25, 0, 0)", "equivalent_wavevectors": 4, "frequency_cm-1": 26, "speed_km_per_s": 5.3, "lifetime_ps": 120, "percent_of_heat": 2.0}, {"branch": 1, "at": "q = (1/25, 0, 1/19)", "equivalent_wavevectors": 8, "frequency_cm-1": 18, "speed_km_per_s": 2.7, "lifetime_ps": 220, "percent_of_heat": 1.6}, {"branch": 3, "at": "q = (1/25, 0, 1/19)", "equivalent_wavevectors": 8, "frequency_cm-1": 36, "speed_km_per_s": 5.1, "lifetime_ps": 36, "percent_of_heat": 1.0}, {"branch": 3, "at": "q = (1/25, 1/25, 0)", "equivalent_wavevectors": 4, "frequency_cm-1": 34, "speed_km_per_s": 4.8, "lifetime_ps": 79, "percent_of_heat": 0.9}, {"branch": 1, "at": "q = (1/25, 1/25, 1/19)", "equivalent_wavevectors": 8, "frequency_cm-1": 23, "speed_km_per_s": 3.0, "lifetime_ps": 100, "percent_of_heat": 0.8}, {"branch": 3, "at": "q = (2/25, 1/25, 0)", "equivalent_wavevectors": 8, "frequency_cm-1": 55, "speed_km_per_s": 4.8, "lifetime_ps": 44, "percent_of_heat": 0.8}, {"branch": 1, "at": "q = (1/25, 0, 0)", "equivalent_wavevectors": 4, "frequency_cm-1": 14, "speed_km_per_s": 2.9, "lifetime_ps": 160, "percent_of_heat": 0.8}], "heat_capacity_weighted_anharmonic_linewidth_percent_of_frequency": 0.77, "cubic_forces_at_classical_thermal_displacements_percent_of_harmonic": 13, "four_phonon_percent_of_heat_carrying_phonons_scattering": 6, "tunnelling_percent_of_conductivity": 0}, "structure": {"cell": {"a": 2.739, "c": 3.613}, "sites": [["Mn", "1a", 0, 0, 0], ["Ir", "1d", 0.5, 0.5, 0.5]], "relaxed_in": "r²SCAN", "starting_structure": "a measured one from the Crystallography Open Database"}, "ground_state": {"method": "r²SCAN", "program": "dft", "energy_above_hull_meV_per_atom": 0, "magnetic_order": "antiferromagnetic"}, "notes_on_the_results": {"notes": ["Its phonons live so long that scattering by electrons, which is left out, may well dominate. So the conductivity may be several times too high, and fall too fast with temperature.", "The conductivity would be 8% higher without four-phonon scattering, and 8% lower in the relaxation-time approximation.", "Our own correction for the longest sound waves, which phono3py's mesh samples poorly, gives 6% of the conductivity.", "A separate calculation of its harmonic spectrum, by frozen waves, found no imaginary mode at its own wavevectors."]}, "run_times": {"this_property": ["Drawing of randomly displaced supercells: 1 s on 4 vCPUs (Intel Xeon).", "r²SCAN single point, 82 runs (spin-polarised): from 23 s (16 atoms, 4×4×4 k-mesh) to 7.6 min (32 atoms, 100 k-points) on 16 vCPUs, summing to 1.9 h.", "phono3py and FourPhonon, phonon Boltzmann transport with three-phonon scattering and randomly sampled four-phonon processes, after a fit of force constants to given forces (2 atoms, 11,875 three-phonon q-points): 6.9 min on 16 vCPUs (AMD EPYC).", "Together these used 33 vCPU-hours."]}}